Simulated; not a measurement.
{"formula": "Cu4Al", "space_group": "P2_13", "property": "phonon spectrum", "method": {"name": "harmonic phonons by finite displacements in r²SCAN", "program": "The DFT code for the forces and phonopy 4.13 for the interpolation, with our own scripts for the force constants and sums", "known_error": "In our tests on crystals that r²SCAN makes metals without moments, the entropy at 298 K was typically 2% from the measured one and at worst 13% too low (13 crystals), the highest optical frequency at Γ, without any longitudinal shift, typically 4% and at worst 14% (14), and the zone's boundary wasn't tested."}, "notes": ["The force constants are from frozen waves at 4 distinct wavevectors, on a superlattice that is at least 12 Å across.", "The electrons are smeared by 0.15 eV, which weakens any anomaly that comes from the Fermi surface.", "The sums over the modes are given whether or not the crystal survives to each temperature, and leave out anharmonicity, thermal expansion and the electrons' part.", "The k-points can move a metal's low modes far: in our tests a denser mesh raised one by half in one metal, and made a large imaginary one real in another.", "An instability that the Fermi surface causes between the calculated wavevectors could be missed, as could a weak one to a uniform strain.", "The Debye temperature is that of a Debye spectrum with the same mean frequency, and can lie far from the usual one, which rests on the sound waves.", "The dispersion's lines are in the reciprocal axes of the conventional cell, and run from Γ up to the wave that doubles the primitive cell. A point with * is interpolated, which is least sure for the lowest branches, and can make a real mode imaginary.", "The remaining notes are on the crystal's structure and ground state.", "A real form can lie above another if it is made at high pressure or temperature. DFT can also misrank two forms, as r²SCAN puts rutile above anatase, and hcp Co above bcc."], "caution": "The crystal's structure or ground state is in some doubt; see the notes after the results.", "structure": {"cell": {"a": 6.247}, "sites": [["Cu", "4a", 0.0587, 0.0587, 0.0587], ["Cu", "12b", 0.0493, 0.8748, 0.7023], ["Al", "4a", 0.6899, 0.6899, 0.6899]], "relaxed_in": "r²SCAN", "starting_structure": "a calculated one from the Materials Project"}, "values": {"has_imaginary_modes": false, "highest_frequency_cm-1": 375, "optical_frequencies_at_gamma_cm-1": [73, 73, 73, 102, 102, 118, 126, 126, 126, 128, 128, 129, 129, 129, 133, 141, 141, 141, 141, 141, 141, 147, 147, 149, 149, 149, 158, 158, 158, 169, 180, 180, 180, 182, 182, 185, 185, 185, 205, 213, 213, 213, 220, 220, 220, 302, 302, 302, 304, 354, 354, 354, 373, 373, 373, 374, 374], "frequencies_at_zone_boundary_cm-1": {"X": [64, 64, 73, 73, 80, 80, 101, 101, 112, 112, 121, 121, 125, 125, 128, 128, 133, 133, 140, 140, 145, 145, 146, 146, 151, 151, 151, 151, 158, 158, 166, 166, 169, 169, 171, 171, 177, 177, 182, 182, 195, 195, 214, 214, 216, 216, 224, 224, 301, 301, 302, 302, 357, 357, 365, 365, 373, 373, 374, 374], "M": [71, 71, 77, 77, 86, 86, 103, 103, 106, 106, 115, 115, 119, 119, 119, 119, 132, 132, 142, 142, 142, 142, 145, 145, 157, 157, 162, 162, 163, 163, 166, 166, 172, 172, 172, 172, 181, 181, 184, 184, 189, 189, 203, 203, 218, 218, 221, 221, 300, 300, 301, 301, 359, 359, 367, 367, 370, 370, 374, 374], "R": [80, 80, 80, 80, 93, 93, 93, 93, 103, 103, 103, 103, 114, 114, 114, 114, 124, 124, 124, 124, 147, 147, 147, 147, 164, 164, 164, 164, 164, 164, 164, 164, 174, 174, 174, 174, 184, 184, 184, 184, 199, 199, 199, 199, 214, 214, 214, 214, 299, 299, 299, 299, 360, 360, 360, 360, 372, 372, 372, 372]}, "dispersion_cm-1": {"(ζ, 0, 0)": {"ζ = 0": [0, 0, 0, 73, 73, 73, 102, 102, 118, 126, 126, 126, 128, 128, 129, 129, 129, 133, 141, 141, 141, 141, 141, 141, 147, 147, 149, 149, 149, 158, 158, 158, 169, 180, 180, 180, 182, 182, 185, 185, 185, 205, 213, 213, 213, 220, 220, 220, 302, 302, 302, 304, 354, 354, 354, 373, 373, 373, 374, 374], "ζ = 1/4*": [38, 39, 66, 70, 71, 86, 95, 101, 113, 118, 120, 123, 124, 127, 128, 130, 132, 135, 137, 141, 143, 144, 145, 146, 147, 149, 149, 153, 153, 160, 160, 162, 168, 173, 177, 178, 178, 181, 184, 189, 192, 196, 209, 214, 215, 215, 221, 225, 301, 301, 302, 303, 355, 355, 358, 371, 373, 373, 374, 374], "ζ = 1/2": [64, 64, 73, 73, 80, 80, 101, 101, 112, 112, 121, 121, 125, 125, 128, 128, 133, 133, 140, 140, 145, 145, 146, 146, 151, 151, 151, 151, 158, 158, 166, 166, 169, 169, 171, 171, 177, 177, 182, 182, 195, 195, 214, 214, 216, 216, 224, 224, 301, 301, 302, 302, 357, 357, 365, 365, 373, 373, 374, 374]}, "(ζ, ζ, 0)": {"ζ = 0": [0, 0, 0, 73, 73, 73, 102, 102, 118, 126, 126, 126, 128, 128, 129, 129, 129, 133, 141, 141, 141, 141, 141, 141, 147, 147, 149, 149, 149, 158, 158, 158, 169, 180, 180, 180, 182, 182, 185, 185, 185, 205, 213, 213, 213, 220, 220, 220, 302, 302, 302, 304, 354, 354, 354, 373, 373, 373, 374, 374], "ζ = 1/4*": [47, 52, 69, 76, 86, 89, 99, 101, 108, 112, 117, 119, 122, 124, 126, 128, 131, 134, 137, 140, 142, 144, 144, 147, 149, 152, 153, 155, 159, 161, 163, 164, 166, 171, 174, 177, 178, 180, 185, 190, 192, 195, 206, 212, 213, 216, 222, 225, 300, 301, 302, 302, 356, 356, 361, 370, 372, 373, 374, 374], "ζ = 1/2": [71, 71, 77, 77, 86, 86, 103, 103, 106, 106, 115, 115, 119, 119, 119, 119, 132, 132, 142, 142, 142, 142, 145, 145, 157, 157, 162, 162, 163, 163, 166, 166, 172, 172, 172, 172, 181, 181, 184, 184, 189, 189, 203, 203, 218, 218, 221, 221, 300, 300, 301, 301, 359, 359, 367, 367, 370, 370, 374, 374]}, "(ζ, ζ, ζ)": {"ζ = 0": [0, 0, 0, 73, 73, 73, 102, 102, 118, 126, 126, 126, 128, 128, 129, 129, 129, 133, 141, 141, 141, 141, 141, 141, 147, 147, 149, 149, 149, 158, 158, 158, 169, 180, 180, 180, 182, 182, 185, 185, 185, 205, 213, 213, 213, 220, 220, 220, 302, 302, 302, 304, 354, 354, 354, 373, 373, 373, 374, 374], "ζ = 1/4*": [58, 58, 70, 82, 83, 94, 98, 103, 108, 110, 114, 117, 117, 122, 125, 127, 127, 133, 134, 136, 140, 142, 146, 149, 154, 155, 157, 158, 160, 161, 166, 167, 168, 168, 174, 175, 179, 181, 186, 187, 190, 198, 205, 208, 213, 217, 221, 223, 300, 301, 302, 302, 357, 357, 362, 369, 372, 373, 373, 375], "ζ = 1/2": [80, 80, 80, 80, 93, 93, 93, 93, 103, 103, 103, 103, 114, 114, 114, 114, 124, 124, 124, 124, 147, 147, 147, 147, 164, 164, 164, 164, 164, 164, 164, 164, 174, 174, 174, 174, 184, 184, 184, 184, 199, 199, 199, 199, 214, 214, 214, 214, 299, 299, 299, 299, 360, 360, 360, 360, 372, 372, 372, 372]}}, "density_of_states": {"bin_width_cm-1": 20, "percent_of_modes": [0, 0, 1, 5, 6, 9, 11, 14, 15, 8, 7, 3, 0, 0, 1, 5, 0, 4, 10]}, "mean_frequency_cm-1": 187, "mean_frequency_by_element_cm-1": {"Cu": 156, "Al": 309}, "debye_temperature_of_the_mean_frequency_K": 358, "widest_gap_cm-1": 73, "branch_groups": [{"branches": 48, "range_cm-1": [0, 226], "kinetic_energy_percent": {"Cu": 95}}, {"branches": 4, "range_cm-1": [299, 304], "kinetic_energy_percent": {"Al": 81, "Cu": 19}}, {"branches": 8, "range_cm-1": [353, 375], "kinetic_energy_percent": {"Al": 82, "Cu": 18}}], "zero_point_energy_meV_per_atom": 34.7, "vibrational_free_energy_meV_per_atom": {"50 K": 34, "100 K": 31, "200 K": 14, "298 K": -13, "600 K": -140, "1000 K": -367}, "vibrational_entropy_J_per_K_mol_atoms": {"50 K": 2.5, "100 K": 9.7, "200 K": 22.4, "298 K": 31.2, "600 K": 47.9, "1000 K": 60.5}, "isochoric_heat_capacity_J_per_K_mol_atoms": {"50 K": 6.2, "100 K": 14.7, "200 K": 21.1, "298 K": 23.1, "600 K": 24.4, "1000 K": 24.8}, "isochoric_specific_heat_at_298_K_J_per_g_K": 0.41, "mean_on_site_force_constant_N_per_m": {"Cu": 104, "Al": 163}, "rms_displacement_along_one_axis_at_298_K_Å": {"Cu": 0.087, "Al": 0.077}, "rms_displacement_along_one_axis_at_0_K_Å": {"Cu": 0.044, "Al": 0.049}}, "ground_state": {"method": "r²SCAN", "program": "dft", "energy_above_hull_meV_per_atom": 39, "magnetic_order": "none"}, "notes_on_the_results": {"notes": ["The zone's boundary is listed only where a wave doubles the cell. The softest mode there has 96% of its kinetic energy on Cu, and moves the atoms mostly across the wavevector. Cu moves furthest.", "The remaining notes are on the crystal's structure and ground state.", "Another structure of this formula, one built by analogy with a form of CuAu₃Al, in space group P2_1/m, lies 38 meV per atom below the crystal."]}, "run_times": {"this_property": ["r²SCAN single point (20 atoms, 6×6×6 k-mesh): 67 s on 4 vCPUs (AMD EPYC).", "r²SCAN single point, 45 runs: from 59 s (20 atoms, 6×6×6 k-mesh) to 7.0 min (40 atoms, 108 k-points) on 16 vCPUs, summing to 3.2 h.", "phonopy, phonon spectrum and thermal properties from given force constants (20 atoms): 1 s on 4 vCPUs (AMD EPYC).", "phonopy, phonon density of states from given force constants (20 atoms): 2 s on 4 vCPUs (AMD EPYC).", "phonopy, phonon dispersion from given force constants (20 atoms): 1 s on 4 vCPUs (AMD EPYC).", "Together these used 52 vCPU-hours."]}}